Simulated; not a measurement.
{"material": "amorphous B₅₈Si₃₂P₁₀ oxide", "family": "silicate glasses and oxynitrides", "design": {"base": "B", "second": "Si", "second_percent": 32, "third": "P", "third_percent": 10, "fourth": null, "fourth_percent": 0, "nitrogen": 0}, "nominal_atomic_percent": {"B": 21.01, "O": 63.77, "P": 3.62, "Si": 11.59}, "method": "One cell of this glass, which learned potentials quenched from the melt and DFT then relaxed. One cell's values scatter about the glass's. Springs kept the hot anions from pairing. So fast a quench leaves more disorder than a real glass has, and the composition may really crystallise or unmix. VASP then calculated the cells in r²SCAN+rVV10 at one k-point, without spin. A cell counts as relaxed if no force is over 0.15 eV/Å. A learned potential proposes how the ions follow a strain or a field, and directions in which it slides are pinned. That can leave one cell's modulus a fifth too high. The moduli are Voigt's averages, an upper bound. Neighbours are counted within 1.32 times the cation's usual distance to its three nearest anions, and their means are over the cations. The mean bond length averages each kind of bond's median. The formation energy is from the elements' crystals and molecules, whose runs had their own cutoff and k-meshes, with no correction. The electrons' responses are plain r²SCAN's. The spectrum is of independent electrons on a finer mesh, with the empty bands raised by HSE06's shift. Tauc's line is fitted where α is 30,000 to 200,000 per cm, and no gap is given where it ends well below the cells' lowest transitions. The index is at 633 nm, from ε∞ in a finite field, with that spectrum's dispersion.", "check_against_measurements": {"summary": "Against measurements on dense films and bulk glasses of oxides and oxynitrides, this method's mean error, and its root-mean-square error in a change, were: density 1% low and 5% (45 cases); Young's modulus 18% low and 21% (29 cases); index 1% high and 3% (34 cases); dielectric constant κ 3% low and 37% (76 cases); Tauc gap 13% low and 23% (31 cases, and 1 with no value). Over amorphous materials of all sorts, they were 1% high and 2% for 50 bond lengths, and 1% high and 13% for 53 coordination numbers. No formation energy or thermal conductivity was compared.", "properties": {"density": {"bar": "met", "least_change_taken_as_resolved": "12%"}, "Young's modulus": {"bar": "missed, with an error in a change of 21% (23% among films), against a bar of 11% and 64% for predicting no change", "least_change_taken_as_resolved": "26%"}, "refractive index": {"bar": "missed, with an error in a change of 4.1% among films, against a bar of 3.5% and 19% for predicting no change", "least_change_taken_as_resolved": "7%"}, "dielectric constant κ": {"bar": "missed, with an error in a change of 37% (45% among films), against a bar of 15% and 90% for predicting no change", "least_change_taken_as_resolved": "57%"}, "Tauc gap": {"bar": "missed, with an error in a change of 23%, against a bar of 9% and 39% for predicting no change", "least_change_taken_as_resolved": "26%"}, "mean bond length": {"bar": "missed, with an error in a change of 2.7% among films, against a bar of 2% and 22% for predicting no change", "least_change_taken_as_resolved": "4%"}, "mean coordination number": {"bar": "missed, with an error in a change of 13% (15% among films), against a bar of 10% and 69% for predicting no change", "least_change_taken_as_resolved": "17%"}}}, "atoms_in_the_cell": {"B": 21, "O": 63, "P": 3, "Si": 12}, "density_g_per_cm3": 2.068, "youngs_modulus_gpa": 37.198, "mean_coordination": 3.417, "mean_bond_length_angstrom": 1.484, "formation_energy_ev_per_atom": -2.655, "bulk_modulus_gpa": 19.656, "shear_modulus_gpa": 15.701, "failures": [], "structure_from_the_learned_potential": {"cubic_cell_side_angstrom": 11.013, "positions_angstrom": {"B": [[2.032, 5.822, 3.206], [4.035, 9.266, 2.33], [6.184, 8.976, 10.062], [10.146, 10.494, 5.138], [6.44, 9.228, 3.02], [8.756, 4.326, 9.681], [3.038, 1.325, 1.22], [4.633, 4.834, 8.205], [1.221, 1.382, 8.523], [1.882, 8.197, 3.007], [10.602, 10.882, 9.753], [1.678, 2.67, 10.567], [0.57, 5.033, 6.388], [2.049, 4.332, 1.307], [4.864, 2.427, 8.609], [10.857, 5.357, 8.689], [4.992, 1.983, 10.926], [3.039, 8.902, 7.242], [7.874, 10.981, 4.297], [7.026, 5.536, 8.201], [5.525, 9.414, 6.572]], "O": [[0.934, 6.151, 8.991], [2.389, 0.407, 4.974], [3.598, 2.63, 4.088], [5.667, 5.719, 8.173], [5.689, 10.186, 10.598], [10.662, 0.499, 10.975], [9.768, 9.83, 9.51], [5.221, 9.77, 2.758], [8.36, 0.91, 0.738], [0.289, 4.548, 5.163], [7.801, 0.052, 8.353], [2.931, 5.044, 3.91], [1.904, 1.276, 7.348], [1.534, 3.915, 0.135], [6.167, 8.214, 6.452], [9.459, 7.717, 2.782], [6.218, 10.591, 6.353], [3.705, 9.216, 0.98], [6.71, 7.912, 2.803], [7.462, 1.238, 4.127], [5.245, 4.327, 3.114], [7.413, 2.015, 6.621], [10.715, 4.805, 7.431], [8.174, 7.33, 5.006], [1.283, 2.522, 9.272], [4.885, 3.532, 7.836], [1.913, 9.572, 6.882], [7.643, 3.751, 4.536], [8.82, 10.764, 5.272], [0.906, 8.733, 2.223], [8.778, 3.213, 10.493], [9.87, 3.926, 3.134], [10.609, 9.718, 4.119], [5.46, 1.271, 8.209], [2.952, 7.691, 7.856], [9.627, 9.922, 1.552], [8.652, 8.725, 7.291], [6.327, 2.219, 10.896], [7.806, 6.29, 7.383], [4.39, 1.364, 0.971], [5.048, 8.151, 10.082], [7.476, 9.947, 3.526], [3.199, 10.022, 9.682], [7.563, 4.63, 9.077], [1.708, 5.767, 6.551], [4.224, 9.499, 6.901], [9.703, 2.388, 5.269], [4.266, 2.436, 9.854], [2.116, 1.607, 0.27], [1.676, 7.03, 3.696], [9.883, 5.099, 9.603], [3.117, 3.635, 1.87], [2.623, 0.837, 2.436], [0.401, 0.316, 8.786], [7.686, 3.262, 1.87], [3.376, 5.227, 8.536], [1.585, 5.437, 1.961], [7.913, 5.694, 2.837], [1.016, 2.444, 3.921], [3.121, 8.766, 3.181], [10.278, 1.2, 2.383], [10.991, 0.002, 6.049], [7.382, 8.723, 9.55]], "P": [[9.765, 0.441, 1.248], [4.226, 9.475, 10.555], [3.86, 3.936, 3.268]], "Si": [[2.352, 1.553, 3.855], [8.073, 2.341, 5.187], [10.387, 9.01, 2.692], [1.571, 0.035, 6.326], [8.058, 7.178, 3.391], [10.714, 3.275, 4.353], [8.25, 4.157, 3.079], [7.693, 7.649, 6.509], [2.244, 6.256, 8.01], [6.722, 0.756, 7.36], [7.778, 2.444, 0.506], [8.437, 9.608, 8.635]]}}, "structure_relaxed_by_dft": {"cubic_cell_side_angstrom": 11.015, "positions_angstrom": {"B": [[2.051, 5.843, 3.221], [4.042, 9.332, 2.198], [6.087, 9.041, 9.997], [10.163, 10.501, 5.162], [6.452, 9.196, 2.987], [8.768, 4.31, 9.693], [3.067, 1.322, 1.268], [4.632, 4.85, 8.248], [1.185, 1.337, 8.569], [1.914, 8.213, 2.958], [10.562, 10.849, 9.777], [1.664, 2.63, 10.625], [0.593, 5.029, 6.381], [2.05, 4.321, 1.341], [4.856, 2.415, 8.602], [10.877, 5.326, 8.693], [5.005, 1.968, 10.931], [3.043, 8.906, 7.279], [7.87, 10.952, 4.334], [7.02, 5.548, 8.247], [5.529, 9.403, 6.561]], "O": [[0.929, 6.147, 8.996], [2.435, 0.43, 5.028], [3.619, 2.667, 4.133], [5.66, 5.741, 8.254], [5.585, 10.306, 10.399], [10.676, 0.448, 11.006], [9.688, 9.821, 9.561], [5.277, 9.741, 2.57], [8.38, 0.905, 0.756], [0.312, 4.552, 5.148], [7.767, 0.04, 8.337], [2.965, 5.072, 3.916], [1.901, 1.247, 7.411], [1.529, 3.884, 0.177], [6.174, 8.206, 6.424], [9.495, 7.72, 2.803], [6.215, 10.586, 6.317], [3.606, 9.496, 0.881], [6.752, 7.886, 2.773], [7.501, 1.216, 4.112], [5.266, 4.334, 3.118], [7.417, 2.001, 6.599], [10.756, 4.762, 7.433], [8.189, 7.297, 5.006], [1.241, 2.46, 9.343], [4.899, 3.551, 7.873], [1.921, 9.559, 6.866], [7.662, 3.74, 4.519], [8.832, 10.75, 5.305], [0.92, 8.779, 2.216], [8.787, 3.175, 10.474], [9.892, 3.906, 3.125], [10.633, 9.728, 4.142], [5.428, 1.267, 8.148], [2.939, 7.702, 7.901], [9.61, 9.954, 1.62], [8.632, 8.703, 7.308], [6.341, 2.202, 10.882], [7.786, 6.267, 7.382], [4.417, 1.381, 1.002], [4.935, 8.23, 10.106], [7.423, 9.9, 3.622], [3.111, 10.072, 9.528], [7.563, 4.657, 9.132], [1.716, 5.79, 6.552], [4.243, 9.483, 6.942], [9.721, 2.383, 5.264], [4.265, 2.385, 9.852], [2.13, 1.578, 0.326], [1.7, 7.064, 3.683], [9.904, 5.062, 9.601], [3.127, 3.63, 1.906], [2.679, 0.84, 2.496], [0.334, 0.279, 8.787], [7.698, 3.259, 1.852], [3.36, 5.223, 8.55], [1.589, 5.433, 1.986], [7.96, 5.684, 2.819], [1.039, 2.432, 3.942], [3.185, 8.733, 3.047], [10.325, 1.234, 2.37], [11.015, 0.025, 6.054], [7.287, 8.732, 9.526]], "P": [[9.782, 0.45, 1.271], [4.128, 9.595, 10.447], [3.882, 3.953, 3.287]], "Si": [[2.39, 1.568, 3.902], [8.092, 2.331, 5.173], [10.409, 9.024, 2.717], [1.586, 0.033, 6.352], [8.093, 7.161, 3.388], [10.737, 3.27, 4.35], [8.273, 4.144, 3.061], [7.692, 7.623, 6.503], [2.243, 6.263, 8.022], [6.704, 0.751, 7.329], [7.786, 2.43, 0.496], [8.389, 9.596, 8.64]]}}, "run_times": ["melt and quench on the learned potential PET-MAD-S 1.6 (with VASP's single points, to correct its pressure), 6 runs (97 to 102 atoms): 6,607 to 7,105 s each on 4 vCPUs (AMD EPYC).", "r²SCAN+rVV10 relaxation in VASP, 6 runs (97 to 102 atoms): 278 to 677 s each on 16 vCPUs (AMD EPYC, Intel Xeon).", "r²SCAN response to a field in VASP, 4 runs (97 to 99 atoms): 1,355 to 3,193 s each on 16 vCPUs (AMD EPYC).", "r²SCAN+rVV10 force constants in VASP, 4 runs (97 to 99 atoms): 450 to 1,608 s each on 16 vCPUs (AMD EPYC, Intel Xeon).", "r²SCAN+rVV10 elastic constants in VASP, 6 runs (97 to 102 atoms): 678 to 1,790 s each on 16 vCPUs (AMD EPYC, Intel Xeon).", "HSE06 levels in VASP, 4 runs (97 to 99 atoms): 92 to 203 s each on 16 vCPUs (AMD EPYC, Intel Xeon).", "r²SCAN optical spectrum in VASP, 4 runs (97 to 99 atoms): 551 to 809 s each on 16 vCPUs (AMD EPYC).", "r²SCAN response to a field in VASP (again, by damped steps, as the Born charges had missed their sum rule), 2 runs (97 to 99 atoms): 1,861 to 2,899 s each on 16 vCPUs (AMD EPYC)."]}